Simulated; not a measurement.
{"property": "binding energies and charge levels of a defect pair", "host": "zinc-blende GaAs", "formula": "GaAs", "space_group": "F-43m", "defect": "C on a site of As next to Zn on a site of Ga", "symbol": "C_As–Zn_Ga", "method": "The defects' values and the gaps are calculated by DFT, and not measured. The main ones are the hybrid HSE06's, with r²SCAN's beside them where those were obtained. The program is the DFT code, a plane-wave PAW code, at 420 eV, with one mean-value k-point in each supercell. In every functional the cell is held at r²SCAN's lattice, and the host's sites and the distances between them are r²SCAN's. At each charge r²SCAN relaxed many starts in the small cell (sites, bonds made or broken, spins and random moves), and the best of those in the main cell. HSE06 then relaxed the best few at the charges that might be stable, with further starts where a carrier might settle on one atom. In the main cell the lowest states' energies add r²SCAN's change from that k-point to a 2×2×2 mesh. Charged cells have Kumagai and Oba's correction (Phys. Rev. B 89, 195205), by our own code, with the static permittivity. Band edges are the perfect crystal's in the same functional, a hybrid's from a coarse mesh plus r²SCAN's change to a fine one, and they aren't shifted to the measured gap. As a check of the size, r²SCAN's lowest structures were relaxed again in the large cell. There is no spin–orbit coupling, dispersion term or vibrational energy. Each run's spin is collinear and fixed. Open shells with no net spin were tried only on dangling bonds in a covalent crystal, or where some moments had turned over by themselves. Holes on separate anions were mostly tried only with parallel spins, so their net spin is undecided.", "known_error": "Against 60 measured levels of pairs, most of them in Si and none a deep one in an oxide, this method's HSE06 missed by 0.09 eV on average and by at most 0.42, so close levels or spins may be in the wrong order, and 14 of the 60 came out metastable or at or beyond a band's edge. Against 18 measured binding energies HSE06 missed by 0.21 eV on average and by at most 0.74, nearly always binding too strongly. Other functionals' values weren't checked against measurements. Levels in wide-gap oxides and nitrides are probably less sure, since they move with the share of exact exchange. The large cell moved about 95% of r²SCAN's levels and bindings by 0.09 eV or less, though it tends to move a layered host's further. Searching 61 defects again, with three times the random moves, found a lower state in HSE06 for 5 of them, by 0.2 to 0.5 eV, and at 7 of 183 stable charges.", "definitions": "The two parts are nearest neighbours of their kinds of site, and an interstitial lies beside its partner or on an atom beside it. A binding energy is the separate parts' energy less the pair's, so it's positive where they attract. At a fixed charge the parts share it in the cheapest way that their counted states allow, which may leave a hole (h⁺) or an electron (e⁻) to the crystal. At a given Fermi level each has its own stable charge, and electrons come and go at that level. A neutral defect is the lowest of its neutral state and its charged ones with their carriers given to the crystal, at the band's edge or self-trapped. Each charge has the lowest sites, shape and spin that were found for it, so a level may join states on unlike sites. Levels are thermodynamic. Stable charges, structures and unlabelled values are HSE06's. A level at or just beyond an edge is of a localised state, and may lie inside the real gap, above all where HSE06's is too narrow. Another functional's values are for the same charges, from its own valence band, and may lie outside its own gap. They're left out where no such state was obtained in it, or its lowest isn't counted. A state isn't counted if a carrier has over 30% of its weight spread on the far half of the atoms, so shallow, hydrogen-like levels are missing, and such a donor or acceptor shows as charged across the gap. Nor is one in which the host breaks down at an extreme charge, by joining its anions with more holes than the parts bring or by further atoms leaving their sites, though most that have a milder charge's shape do count, as do most pairs with v_O at +2. Such states weren't searched in full. A state's energy is its cell's less the perfect cell's, with its electrons exchanged at the valence band's top and no reservoir for its atoms. Its nearest atoms are in Å from its middle. An atom's moment is the spin in its share of the cell, which can be a neighbour's dangling bond's. A small v is a vacancy.", "notes_with_values_in_HSE06_unless_they_name_another_method": [], "band_gap_eV": {"HSE06": 1.35, "r2SCAN": 0.96}, "binding_energies": {"at_fixed_charge": [{"reaction": "C_As(-1) + Zn_Ga(-1) → C_As–Zn_Ga(-2)", "binding_eV": {"HSE06": -0.39, "r2SCAN": -0.38, "r2SCAN_in_the_large_cell": -0.38}}], "by_fermi_level_in_HSE06": [{"fermi_level": "the valence band's top", "reaction": "C_As(-1) + Zn_Ga(-1) → C_As–Zn_Ga(-2)", "binding_eV": {"HSE06": -0.39}}, {"fermi_level": "mid-gap", "reaction": "C_As(-1) + Zn_Ga(-1) → C_As–Zn_Ga(-2)", "binding_eV": {"HSE06": -0.39}}, {"fermi_level": "the conduction band's bottom", "reaction": "C_As(-1) + Zn_Ga(-1) → C_As–Zn_Ga(-2)", "binding_eV": {"HSE06": -0.39}}], "between_neutral_defects_in_HSE06": {"binding_eV": {"HSE06": -0.39}, "with_their_carriers_in_the_crystal": ["C_As–Zn_Ga(-2)", "C_As(-1)", "Zn_Ga(-1)"]}, "further_apart_in_r2SCAN": {"charge": -2, "about": "Some pairings beyond nearest neighbours, on the nearest pair's kinds of site, each relaxed once at its spin, with no search. A negative energy means that it's bound more strongly.", "pairings": [{"sites_apart_Å": 4.7, "energy_above_the_nearest_pair_eV": {"r2SCAN": -0.12}}]}}, "stable_charges_in_HSE06": [-2], "charge_transition_levels": [], "parts_alone": {"C_As": {"stable_charges_in_HSE06": [-1], "charge_transition_levels": []}, "Zn_Ga": {"stable_charges_in_HSE06": [-1], "charge_transition_levels": []}}, "states": [{"method": "HSE06, with r²SCAN's change to the finer mesh in its energy", "charge": -2, "stable_for_fermi_levels_eV": [0.0, 1.35], "net_spin_μB": 0, "structure": "One C lies on a 4-fold site of As, with 3 Ga at 2.00 Å and 1 Zn at 2.06 Å. One Zn lies 0.48 Å from a 4-fold site of Ga, with 1 C at 2.06 Å and 3 As at 2.54 Å. Those two atoms are 2.06 Å apart.", "energy_eV": {"HSE06": 5075.44}, "of_which_Kumagai_Oba_correction_eV": 0.445, "nearest_atoms": ["C -0.59 0.59 -0.59", "Zn 0.59 -0.59 0.59", "Ga 0.61 1.72 -1.72", "Ga -1.73 -0.61 -1.72", "Ga -1.72 1.72 0.61", "As 2.21 0.51 2.21", "As -0.51 -2.21 2.21", "As 2.21 -2.21 -0.51"]}], "search": {"charges_tried": [-4, -3, -2, -1, 0], "r2SCAN_relaxations_in_the_small_cell": 193, "r2SCAN_relaxations_in_the_main_cell": 6, "HSE06_relaxations": 1}, "host_crystal": {"lattice": "relaxed in r²SCAN", "primitive_cell_Å": ["2.8335 -2.8335 0.0000", "-2.8335 0.0000 -2.8333", "2.8335 2.8335 0.0000"], "atoms_Å": ["Ga 0.0000 0.0000 0.0000", "As 1.4167 -1.4167 -1.4167"], "static_permittivity_in_r2SCAN_xx_yy_zz": [13.6, 13.6, 13.6], "supercells": {"small": {"atoms": 64, "nearest_image_Å": 11.3}, "main": {"atoms": 216, "nearest_image_Å": 17.0, "matrix": [[3, 6, 3], [3, 0, 3], [3, 0, -3]], "k_point": [0.23, -0.23, -0.25]}, "large": {"atoms": 440, "nearest_image_Å": 23.7}}}, "run_times": ["search of many r²SCAN relaxations, four at a time, in the small cell, 9 runs (64 atoms): 637 to 2,365 s each on 16 vCPUs (AMD EPYC, Intel Xeon).", "r²SCAN relaxation, in the main cell: 72 s on 32 vCPUs (AMD EPYC).", "r²SCAN relaxation, in the main cell, 7 runs: 7 to 17 s each on one H100.", "HSE06 band edges, in the primitive cell (2 atoms): 15 s on 32 vCPUs (AMD EPYC).", "r²SCAN band edges, in the primitive cell, 2 runs (2 atoms): 6 to 25 s each on 32 vCPUs (AMD EPYC).", "HSE06 relaxation, in the main cell, 2 runs: 16 to 20 s each on one H100.", "r²SCAN single point, in the main cell on 2×2×2 k-points: 273 s on 32 vCPUs (AMD EPYC).", "r²SCAN single point, in the main cell on 2×2×2 k-points, 3 runs: 11 to 12 s each on one H100.", "r²SCAN single point, in the main cell: 5 s on one H100.", "r²SCAN relaxation, in the large cell, 2 runs: 14 to 19 s each on one H100."]}